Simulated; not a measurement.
{"formula": "C16H10ClNO2", "space_group": "P-1", "property": "effective masses", "method": {"name": "r²SCAN+rVV10 without spin–orbit coupling or phonons, as the bare bands' conductivity masses, averaged over each edge's carriers at 300 K", "program": "The DFT code and BoltzTraP2 26.3.1"}, "notes": ["A carrier's mass is the harmonic mean over directions.", "The distance to the next band is the least at one k-point, among the states within 0.1 eV of the edge.", "A density-of-states mass gives the effective density of states at 300 K, and can lie under the conductivity mass where a band isn't parabolic.", "Values are capped at 50 mₑ. A heavier mass is only rough, and the interpolation's noise can make it far too light.", "Coordinates of k are in the reciprocal axes of the conventional cell.", "The remaining notes are on the crystal's structure and ground state.", "In a crystal of molecules, the gap in r²SCAN+rVV10 was typically 35 to 45% narrower than by G₀W₀ in our tests."], "values": {"electron_mass_mₑ": 11, "electron_masses_by_direction_mₑ": {"at 4° from a": 6.1, "at 13° from the normal to the ab plane": 10, "at 25° from the normal to the ac plane": "over 50"}, "electron_density_of_states_mass_mₑ": 8.4, "effective_density_of_conduction_states_at_300_K_per_cm3": 6.2e+20, "conduction_bottom_at": "zone-boundary point k = (0.5, 0, −0.5)", "distance_to_the_next_conduction_band_eV": 0.1, "hole_mass_mₑ": 18, "hole_masses_by_direction_mₑ": {"at 21° from [1−11]": 12, "at 14° from [110]": 22, "at 5° from [1−1−1]": 29}, "hole_density_of_states_mass_mₑ": 8.3, "effective_density_of_valence_states_at_300_K_per_cm3": 6e+20, "valence_top_at": "zone-boundary point k = (0.5, 0, 0)", "distance_to_the_next_valence_band_eV": 0.08}, "structure": {"cell": {"a": 7.298, "b": 7.86, "c": 12.269, "alpha": 77.51, "beta": 86.72, "gamma": 63.73}, "sites": [["C", "2i", 0.0121, 0.2934, 0.3238], ["C", "2i", 0.0403, 0.6938, 0.5655], ["C", "2i", 0.0845, 0.1686, 0.5238], ["C", "2i", 0.1076, 0.5643, 0.7752], ["C", "2i", 0.1297, 0.7375, 0.0619], ["C", "2i", 0.1448, 0.8035, 0.1557], ["C", "2i", 0.1933, 0.1361, 0.3059], ["C", "2i", 0.2353, 0.4763, 0.9549], ["C", "2i", 0.2522, 0.5441, 0.0548], ["C", "2i", 0.2639, 0.0157, 0.5036], ["C", "2i", 0.2832, 0.6773, 0.2431], ["C", "2i", 0.314, 0.227, 0.8495], ["C", "2i", 0.319, -0.0007, 0.3945], ["C", "2i", 0.3298, 0.2842, 0.9493], ["C", "2i", 0.3911, 0.4182, 0.1436], ["C", "2i", 0.405, 0.485, 0.2369], ["H", "2i", 0.0214, 0.8336, -0.0062], ["H", "2i", 0.0406, 0.1824, 0.6085], ["H", "2i", 0.0469, 0.9526, 0.1614], ["H", "2i", 0.2363, 0.1259, 0.2208], ["H", "2i", 0.2963, 0.7279, 0.3162], ["H", "2i", 0.3617, 0.9103, 0.5736], ["H", "2i", 0.42, 0.17, 0.0185], ["H", "2i", 0.4615, 0.8832, 0.3778], ["H", "2i", 0.4904, 0.2689, 0.1399], ["H", "2i", 0.5129, 0.3872, 0.3053], ["O", "2i", 0.1951, 0.3802, 0.762], ["O", "2i", 0.3877, 0.0658, 0.8295], ["N", "2i", 0.1199, 0.6179, 0.8656], ["Cl", "2i", 0.2704, 0.5165, 0.5333]], "relaxed_in": "r²SCAN+rVV10", "starting_structure": "a measured one from the Crystallography Open Database"}, "ground_state": {"method": "r²SCAN+rVV10", "program": "dft", "energy_above_hull_meV_per_atom": 278, "magnetic_order": "none"}, "notes_on_the_results": {"notes": ["Electrons, whose edge lies at the zone-boundary point k = (0.5, 0, −0.5): 6.06 mₑ at 4° from a, 10.5 at 13° from the normal to the ab plane and 110 at 25° from the normal to the ac plane, with a harmonic mean of 11.1. Their density-of-states mass, with all bands and valleys, is 8.44 mₑ. At the edge's own wavevector, the next band lies 0.41 eV higher. Among the states within 0.1 eV of the edge, that vertical distance falls to about 0.10 eV."], "on_the_method": {"known_error": "We have no test on crystals of molecules or on bands as narrow as its electrons' and holes', whose masses depend strongly on the functional, and whose real carriers often hop as small polarons."}}, "run_times": {"this_property": ["r²SCAN+rVV10 single point with band energies, 5 runs (60 atoms, 18 k-points): from 25 s (bands at 46 k-points) to 93 s (bands at 320 k-points) on 16 vCPUs (Intel Xeon), summing to 6.1 min.", "BoltzTraP2, band interpolation and Boltzmann transport (60 atoms, 6 bands, 384 irreducible k-points): 4 s on 4 vCPUs (AMD EPYC).", "Together these used 98 vCPU-minutes."]}}